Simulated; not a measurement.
{"formula": "C8H20N2O4", "space_group": "P-1", "property": "band gap", "method": {"name": "HSE06, without phonons or spin–orbit coupling, but for the values that name the coupling", "program": "dft", "known_error": "In our tests on crystals of molecules or rare-gas atoms, HSE06's gap was 2 to 4.6 eV narrower than our G₀W₀'s and 3.8 narrower than one measured band gap, though 0.3 above one edge of absorption."}, "notes": ["HSE06's band edges were sought on its k-mesh, at points where the ground state's bands lie at or near their edges, and where its own levels pointed to a narrower gap. So a place that symmetry doesn't fix is usually taken from those bands, and is only rough.", "Coordinates of k are in the reciprocal axes of the conventional cell."], "structure": {"cell": {"a": 7.145, "b": 8.961, "c": 9.196, "alpha": 103.2, "beta": 106.75, "gamma": 94.55}, "sites": [["C", "2i", -0.0054, 0.205, 0.0939], ["C", "2i", 0.0439, 0.5157, 0.8073], ["C", "2i", 0.0958, 0.3652, 0.1975], ["C", "2i", 0.3076, 0.7496, 0.5936], ["C", "2i", 0.4281, 0.2285, 0.9638], ["C", "2i", 0.4276, 0.294, 0.7115], ["C", "2i", 0.4497, 0.9056, 0.6708], ["C", "2i", 0.4767, 0.1792, 0.8107], ["H", "2i", 0.0326, 0.6013, 0.2578], ["H", "2i", 0.0514, 0.7929, 0.0294], ["H", "2i", 0.0623, 0.8716, 0.4032], ["H", "2i", 0.0691, 0.3179, 0.403], ["H", "2i", 0.117, 0.5157, 0.9293], ["H", "2i", 0.0944, 0.1197, 0.1073], ["H", "2i", 0.1358, 0.8325, 0.8762], ["H", "2i", 0.1585, 0.5449, 0.7567], ["H", "2i", 0.151, 0.9715, 0.3149], ["H", "2i", 0.2221, 0.4023, 0.1626], ["H", "2i", 0.2158, 0.0107, 0.6989], ["H", "2i", 0.2564, 0.462, 0.4405], ["H", "2i", 0.2804, 0.2772, 0.3659], ["H", "2i", 0.2706, 0.2361, 0.9373], ["H", "2i", 0.2689, 0.2983, 0.6771], ["H", "2i", 0.367, 0.8322, 0.1644], ["H", "2i", 0.462, 0.145, 0.0339], ["H", "2i", 0.4706, 0.2614, 0.6055], ["H", "2i", 0.4955, 0.5893, 0.222], ["H", "2i", 0.4866, 0.6584, 0.9659], ["O", "2i", 0.0279, 0.9138, 0.3117], ["O", "2i", 0.1259, 0.7576, 0.5451], ["O", "2i", 0.3713, 0.0894, 0.3153], ["O", "2i", 0.3878, 0.6309, 0.5873], ["N", "2i", 0.1816, 0.3558, 0.3632], ["N", "2i", 0.3666, 0.0251, 0.7226]], "relaxed_in": "r²SCAN+rVV10", "starting_structure": "a measured one from the Crystallography Open Database"}, "values": {"band_gap_eV": 5.48, "gap_type": "indirect, but nearly direct", "valence_top_at": "near k = (0.17, 0.5, −0.25)", "conduction_bottom_at": "zone-boundary point k = (0.5, 0.5, −0.5)", "least_direct_gap_eV": 5.49, "least_direct_gap_at": "zone-boundary point k = (0.5, 0.5, −0.5)", "band_gap_with_spin_orbit_eV": 5.48}, "ground_state": {"method": "r²SCAN+rVV10", "program": "dft", "energy_above_hull_meV_per_atom": 68, "band_gap_eV": 4.17, "magnetic_order": "none"}, "notes_on_the_results": {"notes": ["Spin–orbit coupling doesn't change the gap in r²SCAN on this structure, and so is taken not to change HSE06's.", "The remaining notes are on the crystal's structure and ground state.", "Its volume ends 5% smaller than in the measured structure from which it began. The calculation leaves out thermal and zero-point expansion."]}, "run_times": {"this_property": ["HSE06 single point with band energies (68 atoms, 12 k-points, bands at 7 k-points): 39 s on 16 vCPUs (Intel Xeon).", "r²SCAN single point, 2 runs (68 atoms): 5 s (24 k-points) and 42 s (96 k-points) on 16 vCPUs.", "r²SCAN single point with band energies, 2 runs (68 atoms, 24 k-points): 9 s (bands at 48 k-points) and 19 s (bands at 108 k-points) on 16 vCPUs (AMD EPYC).", "r²SCAN+SOC single point with band energies (68 atoms, 24 k-points, with a search for the band edges over many further k-points): 22 s on 16 vCPUs (AMD EPYC).", "Together these used 36 vCPU-minutes.", "Of these, the runs added for a study of the band edges with spin–orbit coupling (methods run: r²SCAN, r²SCAN+SOC) used 26 vCPU-minutes.", "A calculation may also rest on runs that weren't added for it."]}}